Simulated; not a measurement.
{"material": "amorphous As₄₅Te₃₂Se₂₃", "family": "infrared chalcogenide glasses", "design": {"base": "As", "second": "Se", "second_percent": 23, "third": "Te", "third_percent": 32, "fourth": null, "fourth_percent": 0}, "nominal_atomic_percent": {"As": 45.0, "Se": 23.0, "Te": 32.0}, "method": "One cell of this glass, which learned potentials quenched from the melt and DFT then relaxed. One cell's values scatter about the glass's. The melts were cooled under a load, which was chosen to bring six trial glasses near their measured densities. So fast a quench leaves more disorder than a real glass has, and the composition may really crystallise or unmix. VASP then calculated the cells in r²SCAN+rVV10 at one k-point, without spin. A cell counts as relaxed if no force is over 0.15 eV/Å. A learned potential proposes how the ions follow a strain or a field, and directions in which it slides are pinned. That can leave one cell's modulus a fifth too high. The moduli are Voigt's averages, an upper bound. Neighbours are counted within 0.4 Å of the sum of their covalent radii but not across four-membered rings, and their means are over the atoms. The mean bond length averages each kind of bond's median. The formation energy is from the elements' crystals and molecules, whose runs had their own cutoff and k-meshes, with no correction. The electrons' responses are plain r²SCAN's. The spectrum is of independent electrons on a finer mesh, with the empty bands raised by HSE06's shift. Tauc's line is fitted where α is 100,000 to 400,000 per cm. The index is at 1550 nm, from that spectrum alone. The index leaves out the defects' absorption, below the Tauc gap or under 0.25 eV in r²SCAN. A nearly gapless cell's index can be a fifth from the others'.", "check_against_measurements": {"summary": "Against measurements on chalcogenide films and glasses, this method's mean error, and its root-mean-square error in a change, were: density 3% low and 4% (32 cases, and 1 with no value); Young's modulus 14% low and 20% (32 cases); index 7% high and 11% (18 cases); dielectric constant κ 4% high and 24% (8 cases, and 2 with no value); Tauc gap 22% low and 29% (27 cases). Over amorphous materials of all sorts, they were 1% high and 2% for 50 bond lengths, and 1% high and 13% for 53 coordination numbers. Between like materials the Tauc gap did no better than predicting no change. There were too few cases to judge dielectric constant κ. No formation energy or thermal conductivity was compared.", "properties": {"density": {"bar": "met", "least_change_taken_as_resolved": "10%"}, "Young's modulus": {"bar": "missed, with an error in a change of 20%, against a bar of 13% and 44% for predicting no change", "least_change_taken_as_resolved": "22%"}, "refractive index": {"bar": "missed, with an error in a change of 11%, against a bar of 3.5% and 22% for predicting no change", "least_change_taken_as_resolved": "13%"}, "mean bond length": {"bar": "missed, with an error in a change of 2.7% among films, against a bar of 2% and 22% for predicting no change", "least_change_taken_as_resolved": "4%"}, "mean coordination number": {"bar": "missed, with an error in a change of 13% (15% among films), against a bar of 10% and 69% for predicting no change", "least_change_taken_as_resolved": "17%"}}, "failed": {"Tauc gap, between like materials": "an error in a change of 29%, against a bar of 9% and 24% for predicting no change"}}, "atoms_in_the_cell": {"As": 46, "Se": 23, "Te": 33}, "density_g_per_cm3": 5.099, "youngs_modulus_gpa": 19.745, "mean_coordination": 2.471, "mean_bond_length_angstrom": 2.557, "formation_energy_ev_per_atom": 0.064, "static_dielectric_constant": 18.589, "refractive_index": 3.775, "tauc_gap_ev": 0.904, "bulk_modulus_gpa": 17.021, "shear_modulus_gpa": 7.555, "electronic_dielectric_constant": 13.101, "hse06_gap_between_levels_at_gamma_ev": 1.191, "failures": [], "structure_from_the_learned_potential": {"cubic_cell_side_angstrom": 14.465, "positions_angstrom": {"As": [[13.974, 11.362, 10.803], [9.307, 11.219, 9.622], [13.457, 4.987, 8.524], [7.382, 11.569, 7.33], [7.436, 6.256, 10.091], [12.292, 6.587, 1.549], [10.261, 11.638, 3.874], [0.014, 9.803, 12.695], [5.147, 4.591, 3.537], [10.721, 0.706, 3.024], [0.483, 2.029, 10.186], [12.869, 9.492, 3.788], [12.571, 10.147, 14.31], [4.364, 8.208, 3.634], [1.191, 10.493, 9.154], [0.881, 0.507, 5.945], [13.83, 13.19, 3.608], [7.613, 14.136, 2.285], [13.636, 7.829, 11.458], [6.755, 3.231, 2.153], [8.553, 13.429, 4.433], [11.701, 12.956, 2.347], [2.71, 14.147, 2.177], [11.792, 7.786, 13.885], [3.242, 0.363, 14.329], [3.904, 0.716, 9.535], [6.973, 9.123, 6.867], [12.91, 6.284, 5.495], [1.531, 14.298, 9.576], [10.11, 10.011, 11.671], [4.233, 0.747, 7.087], [11.511, 11.729, 12.733], [10.134, 0.606, 13.284], [5.158, 9.77, 9.568], [12.856, 2.645, 7.935], [8.57, 3.501, 12.563], [11.305, 2.416, 9.894], [0.328, 2.813, 1.519], [5.946, 1.197, 3.319], [5.165, 11.945, 8.388], [3.218, 3.775, 11.159], [0.582, 6.021, 13.716], [2.717, 7.972, 6.626], [5.082, 2.686, 12.459], [12.614, 1.72, 4.431], [7.553, 9.374, 3.268]], "Se": [[2.82, 13.518, 6.095], [2.615, 6.802, 4.504], [8.816, 9.037, 5.291], [13.167, 3.662, 3.127], [12.919, 1.106, 11.125], [6.572, 12.216, 5.135], [11.325, 2.952, 6.062], [10.586, 6.91, 3.254], [13.537, 8.58, 5.91], [1.326, 4.982, 1.33], [14.099, 8.013, 2.301], [9.325, 10.348, 2.001], [5.058, 6.185, 9.688], [4.189, 2.577, 0.242], [5.539, 13.553, 10.201], [6.43, 4.622, 12.864], [0.373, 5.141, 6.406], [11.649, 8.686, 10.339], [3.833, 9.872, 5.903], [7.911, 1.433, 13.595], [1.697, 2.279, 12.27], [0.117, 11.07, 4.398], [11.641, 6.183, 7.553]], "Te": [[6.62, 10.472, 11.656], [6.704, 6.19, 4.945], [9.242, 7.289, 13.661], [11.266, 13.206, 6.56], [5.775, 12.251, 1.945], [11.414, 1.894, 0.775], [8.421, 4.437, 8.477], [0.375, 13.413, 1.19], [3.217, 9.169, 14.199], [3.107, 10.59, 10.933], [11.366, 10.795, 7.937], [7.993, 6.833, 2.413], [0.984, 13.223, 11.942], [4.748, 6.365, 1.597], [2.196, 2.036, 3.23], [7.114, 2.117, 5.512], [8.769, 0.425, 7.972], [9.643, 13.706, 10.337], [2.803, 6.102, 12.307], [13.572, 4.078, 12.617], [8.872, 3.418, 3.771], [5.918, 8.659, 13.653], [0.569, 7.96, 9.251], [5.151, 13.098, 13.889], [13.882, 13.562, 7.78], [4.428, 5.894, 7.2], [7.045, 2.188, 9.418], [9.452, 12.676, 14.148], [8.681, 8.105, 8.627], [2.946, 10.071, 2.299], [11.453, 4.933, 10.911], [2.295, 2.549, 7.084], [9.845, 4.605, 0.211]]}}, "structure_relaxed_by_dft": {"cubic_cell_side_angstrom": 14.557, "positions_angstrom": {"As": [[14.268, 11.412, 10.828], [9.26, 11.459, 9.725], [13.616, 4.918, 8.467], [7.32, 11.625, 7.349], [7.541, 6.314, 10.037], [12.338, 6.641, 1.603], [10.312, 11.726, 3.974], [0.031, 9.8, 12.709], [5.281, 4.639, 3.565], [10.83, 0.692, 3.026], [0.566, 1.961, 10.183], [12.887, 9.597, 3.745], [12.678, 10.231, 14.35], [4.432, 8.284, 3.774], [1.431, 10.439, 9.286], [0.802, 0.468, 5.994], [13.928, 13.217, 3.845], [7.715, 14.25, 2.272], [13.587, 7.906, 11.46], [6.852, 3.263, 2.083], [8.567, 13.515, 4.472], [11.854, 12.996, 2.447], [2.827, 14.494, 2.498], [11.888, 7.841, 14.01], [3.144, 0.549, 0.12], [3.947, 0.708, 9.532], [6.953, 9.18, 6.88], [12.758, 6.284, 5.506], [1.585, 14.322, 9.554], [10.027, 10.09, 11.724], [4.219, 0.829, 7.066], [11.546, 11.746, 12.764], [10.236, 0.601, 13.349], [5.458, 9.83, 9.818], [12.997, 2.565, 7.889], [8.636, 3.525, 12.637], [11.465, 2.342, 9.876], [0.331, 2.926, 1.509], [6.005, 1.23, 3.266], [5.094, 11.903, 8.475], [3.363, 3.735, 11.221], [0.495, 6.021, 13.595], [2.677, 7.97, 6.708], [5.127, 2.67, 12.693], [12.76, 1.736, 4.379], [7.601, 9.435, 3.199]], "Se": [[2.838, 13.676, 6.05], [2.652, 6.829, 4.554], [8.797, 9.135, 5.275], [13.191, 3.723, 3.082], [13.074, 1.07, 11.166], [6.561, 12.287, 5.135], [11.403, 2.83, 6.057], [10.62, 7.008, 3.298], [13.136, 8.619, 5.929], [1.268, 5.114, 1.174], [14.167, 7.974, 2.461], [9.42, 10.434, 2.029], [5.143, 6.224, 9.744], [4.155, 2.762, 0.363], [5.517, 13.583, 10.185], [6.498, 4.625, 12.962], [0.235, 5.217, 6.294], [11.58, 8.786, 10.356], [3.818, 9.888, 6.03], [8.003, 1.429, 13.635], [1.867, 2.134, 12.249], [0.057, 11.057, 4.56], [11.674, 6.081, 7.696]], "Te": [[6.694, 10.831, 11.95], [6.915, 6.213, 4.912], [9.326, 7.347, 13.817], [11.285, 13.347, 6.634], [5.854, 12.424, 1.834], [11.531, 1.858, 0.77], [8.49, 4.416, 8.504], [0.517, 13.635, 1.522], [3.346, 9.182, 14.471], [3.224, 10.001, 11.14], [11.28, 10.923, 8.046], [8.076, 6.867, 2.37], [1.259, 13.248, 11.913], [4.832, 6.454, 1.685], [2.149, 2.346, 3.344], [7.168, 2.189, 5.443], [8.631, 0.54, 8.057], [9.799, 13.949, 10.346], [2.748, 6.096, 12.226], [13.757, 3.954, 12.586], [9.002, 3.371, 3.679], [6.058, 8.865, 13.818], [0.35, 8.063, 9.205], [5.015, 13.384, 13.986], [13.943, 13.566, 7.811], [4.36, 5.913, 7.316], [6.903, 2.303, 9.424], [9.644, 12.779, 14.294], [8.754, 8.224, 8.611], [3.057, 10.138, 2.457], [11.615, 4.833, 10.949], [2.194, 2.523, 7.165], [9.998, 4.611, 0.163]]}}, "run_times": ["melt and quench on a learned NEP in LAMMPS, and an anneal on PET-MAD-S 1.6, 6 runs (98 to 102 atoms): 1,203 to 1,351 s each on 4 vCPUs (AMD EPYC).", "r²SCAN+rVV10 relaxation in VASP, 6 runs (98 to 102 atoms): 671 to 2,013 s each on 16 vCPUs (AMD EPYC).", "r²SCAN response to a field in VASP, 3 runs (98 to 102 atoms): 2,741 to 3,419 s each on 16 vCPUs (AMD EPYC).", "r²SCAN+rVV10 force constants in VASP, 3 runs (98 to 102 atoms): 810 to 1,864 s each on 16 vCPUs (AMD EPYC).", "r²SCAN+rVV10 elastic constants in VASP, 5 runs (98 to 102 atoms): 997 to 1,926 s each on 16 vCPUs (AMD EPYC).", "HSE06 levels in VASP, 4 runs (98 to 102 atoms): 201 to 354 s each on 16 vCPUs (AMD EPYC).", "r²SCAN optical spectrum in VASP, 4 runs (98 to 102 atoms): 667 to 798 s each on 16 vCPUs (AMD EPYC).", "r²SCAN response to a field in VASP, with no result: 131 s on 16 vCPUs (AMD EPYC).", "r²SCAN+rVV10 elastic constants in VASP, with no result: 325 s on 16 vCPUs (AMD EPYC)."]}